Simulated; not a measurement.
{"formula": "LaMgAg", "space_group": "P-6m2", "property": "plasma frequency and Fermi velocity", "method": {"name": "r²SCAN", "program": "The DFT code and BoltzTraP2 26.3.1", "known_error": "In our tests on 28 metals, its plasma frequencies missed the measured ones by 13% in the median and were mostly too high, most of all in the magnets Fe and FeSn, at 1.7 and 2.6 times the measured."}, "notes": ["BoltzTraP2 interpolated the bands from 518 irreducible k-points. The sums over the Fermi surface are at 300 K, without spin–orbit coupling. The plasma frequency is Drude's, unscreened. All electrons are taken to have one mean free path λ, which isn't calculated. Correlations that make electrons heavier are left out."], "values": {"plasma_frequency_eV": 3.31, "rms_fermi_velocity_1e5_m_per_s": 4.35, "resistivity_times_mean_free_path_1e-16_ohm_m2": 20.8, "lowest_plasma_frequency_eV": 3.25, "highest_plasma_frequency_eV": 3.34, "resistivity_times_mean_free_path_along_best_axis_1e-16_ohm_m2": 20.1, "resistivity_times_mean_free_path_along_worst_axis_1e-16_ohm_m2": 21.2}, "structure": {"cell": {"a": 5.032, "c": 3.54}, "sites": [["La", "1a", 0, 0, 0], ["Mg", "1d", "1/3", "2/3", 0.5], ["Ag", "1f", "2/3", "1/3", 0.5]], "relaxed_in": "r²SCAN", "starting_structure": "a calculated one from the Alexandria database"}, "ground_state": {"method": "r²SCAN", "program": "dft", "energy_above_hull_meV_per_atom": 78, "magnetic_order": "none"}, "notes_on_the_results": {"notes": ["The plasma frequency is 3.34 eV in the ab plane and 3.25 along c, with a root mean square of 3.31. On their own k-mesh, these sums have 0.57 states per eV and atom at the Fermi level.", "The resistivity times λ is 21.2 × 10⁻¹⁶ Ω m² in the ab plane and 20.1 along c, with a harmonic mean of 20.8.", "The remaining notes are on the crystal's structure and ground state.", "The crystal lies 78 meV per atom above another structure of this formula, one from the Materials Project in space group P-62m."]}, "run_times": {"this_property": ["r²SCAN single point with band energies, 5 runs (3 atoms, 704 k-points): from 11 s (bands at 84 k-points) to 18 s (bands at 518 k-points) on 4 vCPUs (Intel Xeon), summing to 76 s.", "BoltzTraP2, band interpolation and Boltzmann transport, 3 runs (3 atoms, 4 bands): from 7 s (84 irreducible k-points) to 9 s (518 irreducible k-points) on 4 vCPUs (AMD EPYC), summing to 23 s.", "Together these used 6.6 vCPU-minutes."]}}